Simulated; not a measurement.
{"material": "amorphous Hf₀.₉Ba₀.₁O₁.₉ on Si", "family": "amorphous insulators on silicon, germanium and other cubic channels", "design": {"channel": "Si", "host": "Hf", "guest": "Ba", "share": 0.1, "nitrogen": 0}, "what": "one cell of amorphous Hf₀.₉Ba₀.₁O₁.₉", "formula": "Ba3Hf31O65", "method": "Quenched from the melt with the learned potential PET-MAD, which also gave the vibrations, and relaxed with its cell in r²SCAN (our DFT code). The gap with vibrations is from one snapshot, so its difference from the gap at rest is noisy. A gap is at Γ. It passes over one filled level for every 20 anions, and up to as many empty ones that are spread over fewer than ten atoms. The optical permittivity is from r²SCAN in VASP.", "check_against_measurements": {"summary": "This method failed its check, against internal photoemission from one group on 12 channels and photoemission from seven groups on silicon. Between channels, a change in the insulator's conduction edge over the channel's valence edge was 0.68 eV off (root mean square), where 0.5 was allowed and predicting no change gives 0.70. A change of insulator was 0.69 eV off for electrons, against 0.64, and 0.87 for holes, against 0.92. Without silica, both were about twice as far off as predicting no change. Against internal photoemission, the conduction edges of insulators other than silica lay 0.5 eV too low on silicon, on average, and 0.5 eV too high on germanium. Barriers for holes were 0.7 eV too high on average, and Al₂O₃'s and HfO₂'s on silicon 0.9 to 2.3 eV too high. Nine of the alloy channels weren't compared, SiGe among them. The channel's gap, which the barrier for electrons subtracts, is unchecked, as are the density, the permittivity and the bonds.", "properties": {}}, "caveats": ["By our own rule, a cell is partly crystallised if its cations' strongest Bragg peak is over half a perfect crystal's. Glassy ones have 0.15 to 0.4 of it, and some lie between.", "The hybrid's gaps of these glasses can miss those of real films by about 2 eV either way. Silica's is 9.9 eV against a measured 8.9 (Afanas'ev and Stesmans, 2000)."], "quench_ps": 13.8, "partly_crystallised": false, "density_g_cm3": 8.529, "optical_permittivity_zz": 3.959, "gap_ev": {"r2scan": 4.548, "hse06": 5.597, "dielectric_dependent_pbe0": 6.375, "dielectric_dependent_pbe0_with_vibrations": 5.875}, "cations": {"Ba": {"anions_around": 7.667, "median_bond_angstrom": 2.823}, "Hf": {"anions_around": 6.129, "median_bond_angstrom": 2.091}}, "largest_force_left_ev_angstrom": 0.029, "structure_from_learned_potential": {"lattice_angstrom": [[11.039, 0.0, 0.0], [0.0, 11.039, 0.0], [0.0, 0.0, 11.039]], "sites_fractional": [["O", 0.9147, 0.9514, 0.0112], ["Hf", 0.0966, 0.5365, 0.875], ["O", 0.0406, 0.1366, 0.4266], ["O", 0.586, 0.2238, 0.0882], ["Hf", 0.3141, 0.5067, 0.1228], ["Hf", 0.9598, 0.0626, 0.8707], ["O", 0.7375, 0.2605, 0.2688], ["Hf", 0.4101, 0.1092, 0.7171], ["O", 0.4432, 0.3958, 0.24], ["O", 0.4664, 0.2071, 0.8737], ["Hf", 0.1172, 0.2831, 0.1304], ["O", 0.5709, 0.0267, 0.7637], ["O", 0.1706, 0.3989, 0.7605], ["O", 0.7868, 0.1077, 0.7696], ["O", 0.3773, 0.0426, 0.0831], ["Hf", 0.9619, 0.8902, 0.1739], ["Hf", 0.428, 0.5214, 0.3843], ["Hf", 0.8972, 0.2567, 0.3912], ["O", 0.8645, 0.9168, 0.5379], ["Hf", 0.4859, 0.8507, 0.8293], ["O", 0.742, 0.641, 0.8823], ["O", 0.3717, 0.4812, 0.5487], ["O", 0.9751, 0.2761, 0.2284], ["Ba", 0.5835, 0.7654, 0.207], ["O", 0.2561, 0.1863, 0.7821], ["O", 0.1329, 0.856, 0.6144], ["O", 0.0311, 0.0749, 0.6762], ["O", 0.3501, 0.9651, 0.8488], ["O", 0.6813, 0.0001, 0.9987], ["Hf", 0.7747, 0.8259, 0.9514], ["O", 0.1026, 0.1374, 0.9983], ["O", 0.6201, 0.9207, 0.5236], ["Hf", 0.0458, 0.7859, 0.7743], ["O", 0.7872, 0.1746, 0.5276], ["O", 0.1044, 0.94, 0.8644], ["O", 0.876, 0.0239, 0.2522], ["O", 0.9733, 0.3217, 0.5751], ["O", 0.5723, 0.4196, 0.4458], ["O", 0.2252, 0.1742, 0.2322], ["Hf", 0.1122, 0.246, 0.6741], ["Hf", 0.7986, 0.5891, 0.7166], ["Hf", 0.216, 0.762, 0.2506], ["Ba", 0.9499, 0.5614, 0.1815], ["O", 0.4202, 0.1568, 0.3463], ["O", 0.8853, 0.4431, 0.3953], ["O", 0.7522, 0.6613, 0.5349], ["Hf", 0.5863, 0.7413, 0.578], ["O", 0.4633, 0.4401, 0.8062], ["Hf", 0.0249, 0.9798, 0.5227], ["Hf", 0.2389, 0.1315, 0.4074], ["O", 0.037, 0.7637, 0.2869], ["O", 0.4257, 0.8061, 0.6454], ["O", 0.3103, 0.3048, 0.0493], ["O", 0.7136, 0.3163, 0.8305], ["O", 0.2625, 0.5016, 0.9471], ["O", 0.4054, 0.8767, 0.3606], ["O", 0.6132, 0.0113, 0.2578], ["Hf", 0.5535, 0.59, 0.8917], ["Hf", 0.746, 0.9653, 0.661], ["O", 0.8218, 0.7766, 0.1232], ["O", 0.0008, 0.6869, 0.9238], ["O", 0.5384, 0.6561, 0.4275], ["Ba", 0.1122, 0.5405, 0.5464], ["O", 0.6616, 0.8178, 0.7367], ["O", 0.4992, 0.2405, 0.6325], ["O", 0.3793, 0.6364, 0.2395], ["O", 0.5186, 0.5088, 0.0503], ["Hf", 0.4093, 0.1938, 0.1634], ["Hf", 0.6404, 0.1531, 0.8984], ["O", 0.1833, 0.6442, 0.126], ["O", 0.1561, 0.9028, 0.1314], ["O", 0.593, 0.5919, 0.6964], ["O", 0.873, 0.8965, 0.7962], ["O", 0.1623, 0.6495, 0.7508], ["Hf", 0.2909, 0.8458, 0.5226], ["O", 0.9166, 0.4713, 0.7972], ["Hf", 0.6306, 0.401, 0.1651], ["O", 0.032, 0.4064, 0.0079], ["Hf", 0.2242, 0.0023, 0.9916], ["O", 0.7351, 0.4291, 0.6154], ["O", 0.7696, 0.4382, 0.0599], ["O", 0.9378, 0.6842, 0.668], ["O", 0.3616, 0.0319, 0.5471], ["O", 0.2234, 0.2555, 0.5328], ["Hf", 0.727, 0.5154, 0.4352], ["Hf", 0.5229, 0.4155, 0.63], ["Hf", 0.5118, 0.0098, 0.4045], ["Hf", 0.824, 0.2737, 0.673], ["O", 0.4151, 0.6922, 0.8635], ["Hf", 0.7399, 0.1064, 0.1632], ["O", 0.1801, 0.9528, 0.4084], ["O", 0.8264, 0.1821, 0.0024], ["O", 0.9657, 0.2442, 0.8096], ["O", 0.5912, 0.7841, 0.9713], ["O", 0.1867, 0.4271, 0.2215], ["Hf", 0.8662, 0.3519, 0.9392], ["O", 0.2482, 0.6964, 0.4286], ["Hf", 0.326, 0.3419, 0.868], ["O", 0.6858, 0.5457, 0.2615]]}, "structure_after_r2scan": {"lattice_angstrom": [[10.832, 0.143, -0.037], [0.143, 11.115, 0.251], [-0.037, 0.251, 11.304]], "sites_fractional": [["O", 0.8937, 0.9433, 0.9981], ["Hf", 0.0868, 0.5189, 0.8764], ["O", 0.035, 0.1391, 0.4318], ["O", 0.5535, 0.2512, 0.1313], ["Hf", 0.3187, 0.5234, 0.1205], ["Hf", 0.9687, 0.0533, 0.8696], ["O", 0.7368, 0.2752, 0.2802], ["Hf", 0.417, 0.1089, 0.7158], ["O", 0.4369, 0.4498, 0.2532], ["O", 0.4769, 0.2043, 0.8614], ["Hf", 0.1182, 0.2676, 0.126], ["O", 0.5823, 0.0181, 0.7568], ["O", 0.1668, 0.391, 0.7662], ["O", 0.7937, 0.0977, 0.7742], ["O", 0.3708, 0.9765, 0.1169], ["Hf", 0.948, 0.8891, 0.1653], ["Hf", 0.4221, 0.5687, 0.381], ["Hf", 0.8935, 0.2676, 0.3944], ["O", 0.8762, 0.9168, 0.5389], ["Hf", 0.5069, 0.8465, 0.8247], ["O", 0.7269, 0.6169, 0.8757], ["O", 0.3641, 0.5006, 0.5406], ["O", 0.9823, 0.2761, 0.2361], ["Ba", 0.5735, 0.8213, 0.179], ["O", 0.2569, 0.1756, 0.7827], ["O", 0.1433, 0.8465, 0.6161], ["O", 0.0395, 0.071, 0.6794], ["O", 0.3715, 0.9652, 0.8589], ["O", 0.6171, 0.0538, 0.0416], ["Hf", 0.8141, 0.7812, 0.9406], ["O", 0.0836, 0.1255, 0.997], ["O", 0.6368, 0.934, 0.5319], ["Hf", 0.0633, 0.7811, 0.7735], ["O", 0.784, 0.1799, 0.5313], ["O", 0.1192, 0.9296, 0.872], ["O", 0.8493, 0.015, 0.237], ["O", 0.9691, 0.3234, 0.5788], ["O", 0.5681, 0.4424, 0.4453], ["O", 0.2221, 0.1529, 0.2335], ["Hf", 0.1087, 0.2457, 0.6777], ["Hf", 0.795, 0.591, 0.7073], ["Hf", 0.2075, 0.7709, 0.2316], ["Ba", 0.9448, 0.5469, 0.1832], ["O", 0.4101, 0.1707, 0.3535], ["O", 0.8883, 0.4502, 0.3961], ["O", 0.7606, 0.6655, 0.5333], ["Hf", 0.5935, 0.7557, 0.5647], ["O", 0.4457, 0.4307, 0.7919], ["Hf", 0.0341, 0.9828, 0.5299], ["Hf", 0.2338, 0.1431, 0.4118], ["O", 0.0333, 0.7679, 0.2851], ["O", 0.4342, 0.8079, 0.6478], ["O", 0.3034, 0.2086, 0.0277], ["O", 0.7055, 0.3151, 0.8233], ["O", 0.254, 0.4639, 0.962], ["O", 0.4401, 0.8912, 0.3971], ["O", 0.5857, 0.0439, 0.2682], ["Hf", 0.5484, 0.5537, 0.8757], ["Hf", 0.762, 0.958, 0.6661], ["O", 0.8314, 0.7585, 0.1176], ["O", 0.9837, 0.6779, 0.9194], ["O", 0.5592, 0.6751, 0.413], ["Ba", 0.1211, 0.5482, 0.5556], ["O", 0.6842, 0.7985, 0.7194], ["O", 0.5, 0.2408, 0.6227], ["O", 0.3795, 0.6744, 0.2191], ["O", 0.5001, 0.4923, 0.039], ["Hf", 0.4149, 0.1386, 0.1725], ["Hf", 0.648, 0.1414, 0.8913], ["O", 0.1719, 0.6445, 0.1233], ["O", 0.1377, 0.9055, 0.1195], ["O", 0.5823, 0.5906, 0.6833], ["O", 0.8925, 0.8844, 0.7912], ["O", 0.1762, 0.6396, 0.7755], ["Hf", 0.3035, 0.8498, 0.5174], ["O", 0.9134, 0.4687, 0.7993], ["Hf", 0.6148, 0.4146, 0.1765], ["O", 0.0186, 0.3952, 0.0085], ["Hf", 0.2361, 0.0104, 0.9892], ["O", 0.7373, 0.4346, 0.6117], ["O", 0.7518, 0.4302, 0.0567], ["O", 0.95, 0.6763, 0.6766], ["O", 0.3609, 0.0402, 0.5549], ["O", 0.2152, 0.2629, 0.5354], ["Hf", 0.7247, 0.5307, 0.429], ["Hf", 0.5134, 0.4207, 0.6174], ["Hf", 0.521, 0.0393, 0.4319], ["Hf", 0.8188, 0.2739, 0.6724], ["O", 0.4444, 0.693, 0.8907], ["Hf", 0.7215, 0.1324, 0.1679], ["O", 0.1883, 0.9618, 0.4155], ["O", 0.8072, 0.1837, 0.0055], ["O", 0.9605, 0.2391, 0.8088], ["O", 0.638, 0.8368, 0.9498], ["O", 0.2026, 0.4069, 0.1916], ["Hf", 0.8509, 0.3506, 0.9382], ["O", 0.2686, 0.7045, 0.4182], ["Hf", 0.3232, 0.3203, 0.8743], ["O", 0.6949, 0.5539, 0.2557]]}, "run_times": ["r²SCAN and HSE06 on the channel's crystal in our DFT code (8 atoms): 26 s on 16 vCPUs (Intel Xeon).", "melt, quench and vibrations of the glass with PET-MAD, 6 runs (99 atoms): 970 to 2,578 s each on 4 vCPUs (AMD EPYC, Intel Xeon).", "r²SCAN relaxation of the glass in our DFT code, 6 runs (99 atoms): 268 to 733 s each on 16 vCPUs (Intel Xeon).", "levels of the glass in our DFT code, once with HSE06 and twice with dielectric-dependent PBE0, 6 runs (99 atoms): 452 to 945 s each on 16 vCPUs (AMD EPYC, Intel Xeon).", "melt and quench of the insulator on the channel with PET-MAD, 10 runs (214 atoms): 519 to 1,431 s each on 16 vCPUs (AMD EPYC, Intel Xeon).", "r²SCAN relaxation of the stack in our DFT code, 10 runs (214 atoms): 172 to 521 s each on 16 vCPUs (AMD EPYC, Intel Xeon)."]}